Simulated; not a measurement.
{"material": "amorphous SiO₂/largely crystalline HfO₂ with an oxide layer of 75% Nb and 25% Ba", "family": "dipole layers between amorphous silica and largely crystalline hafnia", "design": {"dopant": "Nb", "codopant": "Ba", "share": 25}, "added_cations_1e14_per_cm2": {"Ba": 1.81, "Nb": 5.44}, "method": "Learned potentials made this structure. NEP89 quenched the two films, and PET-MAD relaxed them, and then, with every mass set to 25 u, melted the middle of the stack at 5000 K, held it at 3200 K for 4.5 ps, cooled it to 1400 K in 9 ps and then to 100 K, and relaxed it. r²SCAN at 500 eV (PAW, Γ point, dipole correction) then relaxed it for up to 12 steps, towards 0.12 eV/Å. Atoms tagged 0 stayed where the potentials put them, and those tagged 2 moved as one body. The undoped stacks' and crystalline oxides' values were calculated beforehand in the DFT code, with the same PAW files. A threshold shift is the vacuum step of a blank, which is the same stack with a layer of HfO₂, less this stack's.", "check_against_measurements": "This method missed its check: for six elements, differences between mean shifts were 0.32 V off, where 0.25 was allowed and predicting no change gives 0.44. That supports a large change's direction, and not its size. The other quantities are unchecked. No measured shift was compared for Ba. No measured shift was compared for Nb.", "limits": "There is no silicon channel, gate metal or fixed charge, and the layer was put at the interface by hand. The potentials have no explicit long-range electrostatics. PET-MAD's energies favour large dipoles more than r²SCAN's do, so it probably exaggerates differences between layers. The slab's free faces can set its gap. The melt's height is fixed by an assumed volume for each oxide, which the added thickness mostly repeats.", "note": "This is one small glass. Its step scatters from glass to glass by 0.6 to 1.2 V, depending on the layer, so only the mean of many is a prediction. A state's shares are as the DFT code divides it among the atoms, and another division would give other shares.", "zero_of_the_shifts": "The blank only adds HfO₂ to HfO₂, which should shift nothing, yet its vacuum step lies 0.26 ± 0.05 V from that of the stack with no layer, for an unknown cause. So the zero of these shifts is unsure by about that much, and those from the blank were mostly more negative than the measured ones.", "threshold_shift_of_all_cells_V": {"mean": -0.672, "standard_error": 0.066, "cells": 127, "mean_from_the_stack_with_no_layer": -0.406}, "r2SCAN": {"vacuum_step_hafnia_less_silica_eV": -0.435, "slab_gap_eV": 3.158, "highest_filled_state_shares": {"O": 0.94, "Si": 0.0, "Hf": 0.05, "Ba": 0.0, "Nb": 0.01}, "lowest_empty_state_shares": {"O": 0.33, "Si": 0.01, "Hf": 0.04, "Ba": 0.0, "Nb": 0.61}, "threshold_shift_V": -0.831, "largest_force_left_eV_per_angstrom": 0.091, "dopants": {"Ba": {"effective_coordination_number": 5.61, "oxygen_bond_angstrom": 2.764, "share_of_its_oxygens_on_Si": 0.58, "share_of_its_oxygens_on_Hf": 0.25}, "Nb": {"effective_coordination_number": 4.71, "oxygen_bond_angstrom": 1.922, "share_of_its_oxygens_on_Si": 0.33, "share_of_its_oxygens_on_Hf": 0.52}}, "Si_O_Si_bridges": 43, "oxygens_on_one_Si": 10, "O_O_bonds": 0}, "structure_from_the_learned_potentials": {"cell_angstrom": [10.5, 10.5, 30.0], "elements": "O O Si O O O O O O Si Si O Si Si Si O O O Si O O O Si O O O Si Si O O Si O O O Si O Si O O Si O O O O O Si O Si O Si Si O O Si Si Si O O O O O Si O O O O Si Si O O O O Hf O O Hf Hf O O Hf O O O Hf O O O O O O O O O Hf O O O Hf Hf O O Hf O Hf O O Hf O Hf O Hf O O O Hf O Hf Hf O O O O O Hf Hf O Hf Hf Hf Hf O O O O O O Hf O O O O Hf O O Ba Nb Nb O Nb O O Nb O O O O O O O Nb Nb O O O O Ba O O O", "tags": "0111101110000010111110111110000101101110001000100110001101101110110101012112212111112221121122221122211112222121211112222211211211111122112222221111111111111111111111111", "positions_angstrom": [[4.499, 5.243, 8.222], [2.134, 2.674, 9.677], [2.023, 3.945, 13.675], [3.87, 8.473, 13.958], [3.696, 9.814, 9.875], [5.368, 9.921, 8.052], [8.017, 2.496, 11.512], [9.581, 0.379, 10.051], [0.077, 6.389, 10.403], [0.792, 3.009, 8.872], [7.914, 2.068, 6.598], [8.447, 5.785, 8.731], [2.76, 0.124, 5.858], [0.438, 2.083, 6.087], [9.07, 6.757, 9.869], [2.792, 8.955, 5.444], [2.289, 3.57, 12.149], [9.089, 8.362, 9.544], [1.516, 7.236, 10.621], [8.032, 6.658, 11.106], [6.619, 6.42, 15.019], [0.823, 3.657, 5.703], [6.48, 6.523, 11.605], [5.891, 0.881, 10.074], [2.087, 8.813, 17.214], [6.204, 9.466, 14.467], [7.51, 10.423, 14.528], [3.788, 9.513, 8.245], [1.086, 4.467, 8.153], [6.609, 2.054, 5.593], [2.963, 7.455, 6.275], [5.417, 6.404, 10.401], [4.731, 3.863, 5.968], [3.761, 1.619, 11.335], [4.153, 5.598, 9.758], [4.02, 1.155, 5.439], [3.104, 3.013, 10.903], [1.898, 7.441, 12.158], [6.18, 7.889, 12.426], [8.201, 5.135, 7.274], [9.337, 1.757, 5.845], [6.716, 5.608, 6.705], [10.149, 9.211, 11.962], [8.079, 3.522, 7.302], [2.84, 0.066, 7.477], [6.01, 0.874, 8.467], [4.942, 10.118, 12.241], [5.057, 2.26, 6.125], [9.622, 5.495, 6.504], [9.4, 1.774, 10.956], [4.553, 0.31, 10.852], [3.342, 8.028, 7.752], [1.396, 0.926, 5.397], [5.08, 5.308, 6.692], [10.205, 10.356, 13.149], [7.418, 2.646, 13.065], [7.493, 1.018, 7.788], [7.223, 1.107, 13.513], [4.153, 4.161, 10.499], [1.676, 6.366, 6.292], [2.744, 6.411, 9.914], [5.244, 8.905, 13.258], [10.079, 2.894, 9.969], [4.261, 6.503, 5.894], [1.1, 8.711, 9.931], [6.708, 5.284, 18.444], [0.707, 5.04, 6.641], [10.131, 9.358, 10.317], [0.707, 1.94, 7.669], [8.505, 3.39, 14.021], [5.08, 1.998, 7.738], [10.07, 1.278, 12.367], [8.978, 4.574, 23.064], [1.42, 5.44, 13.78], [3.786, 10.244, 18.851], [3.727, 1.988, 24.169], [7.227, 1.988, 24.171], [0.775, 3.013, 14.119], [5.476, 5.937, 24.544], [0.217, 5.504, 20.307], [2.043, 10.012, 20.962], [5.495, 10.351, 20.867], [6.984, 7.885, 19.881], [3.587, 1.0, 20.427], [0.223, 8.711, 22.788], [8.979, 3.132, 24.593], [3.726, 8.71, 22.785], [3.848, 5.11, 18.541], [7.719, 0.354, 16.044], [3.73, 5.988, 22.586], [7.27, 10.335, 18.68], [4.048, 7.849, 19.983], [7.221, 8.709, 22.786], [8.971, 9.823, 23.071], [7.224, 5.99, 22.586], [8.972, 0.688, 24.543], [8.81, 9.869, 20.822], [8.867, 8.667, 18.864], [5.474, 9.826, 23.074], [7.231, 3.46, 22.777], [1.976, 3.13, 24.587], [0.091, 0.594, 20.477], [3.719, 2.832, 17.396], [0.658, 2.455, 18.021], [5.501, 5.135, 20.841], [0.227, 5.991, 22.584], [5.479, 4.576, 23.062], [5.475, 0.692, 24.55], [0.223, 7.233, 24.174], [1.68, 1.69, 19.653], [3.725, 7.234, 24.174], [7.175, 2.472, 19.162], [8.97, 8.378, 24.598], [9.599, 5.425, 15.56], [3.05, 4.626, 16.661], [0.22, 4.106, 18.997], [5.48, 9.052, 19.213], [0.225, 1.987, 24.168], [1.974, 5.934, 24.54], [3.729, 3.458, 22.776], [1.975, 0.688, 24.541], [0.222, 0.74, 22.584], [4.665, 2.532, 19.98], [7.521, 1.021, 20.577], [7.221, 7.234, 24.175], [8.876, 4.797, 20.99], [7.358, 5.943, 20.357], [1.974, 9.822, 23.069], [2.201, 8.744, 19.227], [3.576, 5.882, 20.374], [8.891, 9.756, 13.996], [6.292, 2.361, 16.893], [7.976, 7.482, 17.302], [5.32, 7.954, 17.443], [3.732, 0.74, 22.586], [1.974, 8.377, 24.596], [5.374, 3.526, 18.409], [5.194, 4.838, 16.227], [7.222, 0.74, 22.587], [0.227, 3.46, 22.774], [5.472, 8.381, 24.603], [1.978, 4.574, 23.062], [8.975, 5.936, 24.542], [5.477, 3.134, 24.589], [3.999, 1.141, 15.661], [5.432, 4.962, 14.215], [2.403, 7.126, 14.097], [9.619, 1.18, 18.651], [6.448, 6.588, 16.933], [5.924, 3.198, 13.492], [1.17, 3.837, 16.551], [9.95, 3.73, 15.293], [9.265, 2.666, 16.749], [9.751, 9.263, 16.965], [9.311, 6.889, 19.638], [0.855, 10.472, 14.239], [0.949, 8.031, 14.805], [4.146, 5.857, 13.372], [2.933, 6.417, 15.764], [7.841, 1.53, 17.547], [0.804, 9.65, 16.145], [1.718, 6.863, 19.695], [9.147, 1.909, 21.045], [0.263, 9.322, 19.329], [3.313, 3.705, 14.678], [9.046, 7.015, 13.739], [2.048, 4.715, 21.002], [6.686, 5.37, 12.687], [1.316, 0.89, 16.714]]}, "structure_after_r2SCAN": {"cell_angstrom": [10.5, 10.5, 30.0], "elements": "O O Si O O O O O O Si Si O Si Si Si O O O Si O O O Si O O O Si Si O O Si O O O Si O Si O O Si O O O O O Si O Si O Si Si O O Si Si Si O O O O O Si O O O O Si Si O O O O Hf O O Hf Hf O O Hf O O O Hf O O O O O O O O O Hf O O O Hf Hf O O Hf O Hf O O Hf O Hf O Hf O O O Hf O Hf Hf O O O O O Hf Hf O Hf Hf Hf Hf O O O O O O Hf O O O O Hf O O Ba Nb Nb O Nb O O Nb O O O O O O O Nb Nb O O O O Ba O O O", "tags": "0111101110000010111110111110000101101110001000100110001101101110110101012112212111112221121122221122211112222121211112222211211211111122112222221111111111111111111111111", "positions_angstrom": [[4.499, 5.243, 8.222], [2.194, 2.634, 9.558], [1.874, 3.812, 13.542], [3.784, 8.382, 13.963], [3.681, 9.8, 9.867], [5.368, 9.921, 8.052], [8.029, 2.369, 11.461], [9.669, 0.342, 9.972], [0.043, 6.376, 10.411], [0.792, 3.009, 8.872], [7.914, 2.068, 6.598], [8.447, 5.785, 8.731], [2.76, 0.124, 5.858], [0.438, 2.083, 6.087], [9.059, 6.779, 9.841], [2.792, 8.955, 5.444], [2.115, 3.463, 12.003], [9.136, 8.349, 9.412], [1.508, 7.188, 10.592], [7.988, 6.766, 11.052], [6.663, 6.139, 14.936], [0.823, 3.657, 5.703], [6.451, 6.509, 11.55], [5.877, 0.854, 10.077], [1.918, 8.416, 17.172], [6.101, 9.39, 14.442], [7.476, 10.244, 14.463], [3.788, 9.513, 8.245], [1.086, 4.467, 8.153], [6.609, 2.054, 5.593], [2.963, 7.455, 6.275], [5.381, 6.41, 10.353], [4.731, 3.863, 5.968], [3.748, 1.599, 11.329], [4.13, 5.57, 9.752], [4.02, 1.155, 5.439], [3.081, 2.973, 10.841], [1.923, 7.376, 12.116], [6.078, 7.814, 12.422], [8.201, 5.135, 7.274], [9.337, 1.757, 5.845], [6.716, 5.608, 6.705], [10.149, 9.087, 11.852], [8.079, 3.522, 7.302], [2.84, 0.066, 7.477], [6.01, 0.874, 8.467], [4.847, 10.06, 12.245], [5.057, 2.26, 6.125], [9.622, 5.495, 6.504], [9.436, 1.685, 10.935], [4.534, 0.286, 10.851], [3.342, 8.028, 7.752], [1.396, 0.926, 5.397], [5.08, 5.308, 6.692], [10.146, 10.168, 13.088], [7.41, 2.515, 13.003], [7.493, 1.018, 7.788], [7.246, 0.995, 13.512], [4.135, 4.143, 10.516], [1.676, 6.366, 6.292], [2.707, 6.347, 9.863], [5.148, 8.823, 13.243], [10.129, 2.856, 10.008], [4.261, 6.503, 5.894], [1.144, 8.65, 9.857], [6.578, 4.885, 18.35], [0.707, 5.04, 6.641], [10.179, 9.31, 10.225], [0.707, 1.94, 7.669], [8.431, 3.328, 13.974], [5.08, 1.998, 7.738], [10.034, 1.118, 12.346], [8.808, 4.127, 22.987], [1.32, 5.325, 13.621], [3.612, 9.8, 18.808], [3.557, 1.54, 24.092], [7.057, 1.541, 24.094], [0.651, 2.876, 14.025], [5.306, 5.489, 24.467], [0.054, 5.098, 20.251], [1.882, 9.58, 20.891], [5.338, 9.912, 20.796], [6.81, 7.469, 19.814], [3.419, 0.558, 20.362], [0.053, 8.263, 22.711], [8.809, 2.684, 24.516], [3.556, 8.262, 22.708], [3.73, 4.703, 18.443], [7.78, 0.056, 15.988], [3.56, 5.541, 22.509], [7.131, 9.958, 18.597], [3.912, 7.399, 19.88], [7.051, 8.261, 22.709], [8.801, 9.375, 22.994], [7.054, 5.542, 22.509], [8.802, 0.241, 24.466], [8.645, 9.45, 20.74], [8.719, 8.267, 18.816], [5.304, 9.379, 22.997], [7.061, 3.012, 22.7], [1.806, 2.682, 24.51], [-0.077, 0.196, 20.4], [3.713, 2.501, 17.152], [0.562, 2.084, 17.97], [5.342, 4.664, 20.746], [0.057, 5.543, 22.507], [5.309, 4.129, 22.985], [5.305, 0.244, 24.473], [0.053, 6.786, 24.097], [1.541, 1.303, 19.614], [3.555, 6.787, 24.097], [7.028, 2.071, 19.125], [8.8, 7.93, 24.521], [9.61, 5.216, 15.613], [2.989, 4.31, 16.542], [0.069, 3.728, 18.917], [5.324, 8.635, 19.126], [0.055, 1.539, 24.091], [1.804, 5.487, 24.463], [3.559, 3.011, 22.699], [1.805, 0.24, 24.464], [0.052, 0.292, 22.508], [4.489, 2.07, 19.837], [7.324, 0.581, 20.507], [7.051, 6.786, 24.098], [8.71, 4.369, 20.911], [7.203, 5.528, 20.283], [1.804, 9.374, 22.992], [2.043, 8.316, 19.176], [3.421, 5.446, 20.294], [8.796, 9.522, 13.845], [6.295, 2.111, 16.784], [7.903, 7.083, 17.271], [5.226, 7.584, 17.329], [3.562, 0.292, 22.51], [1.804, 7.93, 24.52], [5.264, 3.121, 18.343], [5.107, 4.62, 16.035], [7.052, 0.292, 22.51], [0.057, 3.012, 22.697], [5.302, 7.933, 24.526], [1.808, 4.126, 22.985], [8.805, 5.489, 24.465], [5.307, 2.686, 24.512], [3.615, 0.928, 15.24], [5.43, 4.803, 14.074], [2.384, 6.942, 14.049], [9.536, 0.828, 18.568], [6.368, 6.227, 16.856], [5.89, 3.065, 13.297], [1.124, 3.494, 16.505], [9.883, 3.518, 15.312], [9.171, 2.395, 16.701], [9.63, 8.911, 16.906], [9.144, 6.492, 19.616], [0.771, 10.255, 14.206], [0.877, 7.807, 14.727], [4.113, 5.747, 13.321], [2.82, 6.143, 15.681], [7.76, 1.217, 17.495], [0.683, 9.312, 16.113], [1.571, 6.433, 19.636], [8.958, 1.462, 20.977], [0.108, 8.913, 19.273], [3.17, 3.516, 14.506], [9.088, 6.72, 13.668], [1.887, 4.283, 20.926], [6.678, 5.286, 12.542], [1.247, 0.551, 16.669]]}, "run_times": ["melt and quench of 2 cells with the learned potential PET-MAD, 64 runs (169 atoms): 2,236 to 5,344 s each on 4 vCPUs (AMD EPYC, Intel Xeon).", "r²SCAN relaxation, 127 runs (169 atoms): 127 to 1,087 s each on 16 vCPUs (AMD EPYC, Intel Xeon).", "HSE06 single point, 4 runs (169 atoms): 777 to 958 s each on 16 vCPUs (Intel Xeon)."]}